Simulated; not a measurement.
{"formula": "LaNi2Au3", "space_group": "P6/mmm", "property": "Bader charges", "method": {"name": "r²SCAN, with Bader's analysis of the density", "program": "our DFT code", "known_error": "In our tests on over 100 crystals, our DFT code's and VASP's mean charges of an element differed by 0.01 e in the median, and by about 0.3 e at most, in perchlorates, where our DFT code's match a calculation with all the electrons."}, "notes": ["A Bader charge is not an oxidation state: in a salt it's usually smaller, and in an alloy it also counts how the atoms share the space.", "Our own script averages the atoms' charges, and gives any maximum of the density on a bond between two like atoms of a non-metal or metalloid to those atoms.", "Electrons between the atoms, as in an electride, count as an atom's unless the density has a maximum there.", "The values leave out spin–orbit coupling."], "structure": {"cell": {"a": 5.455, "c": 4.215}, "sites": [["La", "1a", 0, 0, 0], ["Ni", "2c", "1/3", "2/3", 0], ["Au", "3g", 0.5, 0, 0.5]], "relaxed_in": "r²SCAN", "starting_structure": "a calculated one from the Alexandria database"}, "values": {"mean_charges_e": {"La": 1.66, "Ni": 0.01, "Au": -0.56}, "mean_basin_volumes_Å3": {"La": 21.5, "Ni": 13.1, "Au": 20.3}}, "ground_state": {"method": "r²SCAN", "program": "our DFT code", "energy_above_hull_meV_per_atom": 130, "magnetic_order": "none"}, "run_times": {"this_property": ["Our DFT code, r²SCAN single point with Bader charges (6 atoms, 972 k-points): 33 s on 4 vCPUs (Intel Xeon)."]}}